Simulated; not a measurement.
{"material": "amorphous SiO₂/largely crystalline HfO₂ with an oxide layer of Nb", "family": "dipole layers between amorphous silica and largely crystalline hafnia", "design": {"dopant": "Nb", "codopant": null, "share": 50}, "added_cations_1e14_per_cm2": {"Nb": 7.26}, "method": "Learned potentials made this structure. NEP89 quenched the two films, and PET-MAD relaxed them, and then, with every mass set to 25 u, melted the middle of the stack at 5000 K, held it at 3200 K for 4.5 ps, cooled it to 1400 K in 9 ps and then to 100 K, and relaxed it. r²SCAN at 500 eV (PAW, Γ point, dipole correction) then relaxed it for up to 12 steps, towards 0.12 eV/Å. Atoms tagged 0 stayed where the potentials put them, and those tagged 2 moved as one body. The undoped stacks' and crystalline oxides' values were calculated beforehand in the DFT code, with the same PAW files. A threshold shift is the vacuum step of a blank, which is the same stack with a layer of HfO₂, less this stack's.", "check_against_measurements": "This method missed its check: for six elements, differences between mean shifts were 0.32 V off, where 0.25 was allowed and predicting no change gives 0.44. That supports a large change's direction, and not its size. The other quantities are unchecked. No measured shift was compared for Nb.", "limits": "There is no silicon channel, gate metal or fixed charge, and the layer was put at the interface by hand. The potentials have no explicit long-range electrostatics. PET-MAD's energies favour large dipoles more than r²SCAN's do, so it probably exaggerates differences between layers. The slab's free faces can set its gap. The melt's height is fixed by an assumed volume for each oxide, which the added thickness mostly repeats.", "note": "This is one small glass. Its step scatters from glass to glass by 0.6 to 1.2 V, depending on the layer, so only the mean of many is a prediction. A state's shares are as the DFT code divides it among the atoms, and another division would give other shares.", "zero_of_the_shifts": "The blank only adds HfO₂ to HfO₂, which should shift nothing, yet its vacuum step lies 0.26 ± 0.05 V from that of the stack with no layer, for an unknown cause. So the zero of these shifts is unsure by about that much, and those from the blank were mostly more negative than the measured ones. This layer's mean shift is negative from the blank and positive from the stack with no layer, so the calculation doesn't show which way it moves a threshold.", "threshold_shift_of_all_cells_V": {"mean": -0.194, "standard_error": 0.054, "cells": 128, "mean_from_the_stack_with_no_layer": 0.071}, "r2SCAN": {"vacuum_step_hafnia_less_silica_eV": -1.067, "slab_gap_eV": 2.863, "highest_filled_state_shares": {"O": 0.95, "Si": 0.0, "Hf": 0.05, "Nb": 0.0}, "lowest_empty_state_shares": {"O": 0.31, "Si": 0.01, "Hf": 0.02, "Nb": 0.67}, "threshold_shift_V": -0.526, "largest_force_left_eV_per_angstrom": 0.111, "dopants": {"Nb": {"effective_coordination_number": 4.69, "oxygen_bond_angstrom": 1.919, "share_of_its_oxygens_on_Si": 0.21, "share_of_its_oxygens_on_Hf": 0.61}}, "Si_O_Si_bridges": 44, "oxygens_on_one_Si": 8, "O_O_bonds": 0}, "structure_from_the_learned_potentials": {"cell_angstrom": [10.5, 10.5, 30.0], "elements": "O O O Si O O Si O O Si Si Si O O Si Si O Si O Si O Si Si Si O O Si O Si O O O Si Si O O Si O O Si O O Si O O O O O O O O O O Si O Si Si O O Si O O O O O O O O Si O O O O O O O Hf Hf Hf Hf Hf Hf O Hf O Hf O O O O Hf O Hf O O O Hf O O Hf O O O O O O Hf Hf O O O O Hf Hf O O O O O O O O O O Hf O O O O O Hf Hf Hf Hf O Hf O Hf O O O O O Hf Nb Nb O Nb Nb O O O O O O O O O O Nb O O O O O O O Nb O O Nb Nb", "tags": "1001000010000011101111011111001000101000010000101111001100011000011101012112222121111112122211222211221111112121212121112122212122112222121212211111111111111111111111111111", "positions_angstrom": [[8.7, 9.009, 11.401], [1.394, 6.51, 7.556], [8.62, 4.161, 5.299], [0.693, 6.232, 10.974], [8.257, 10.079, 8.838], [5.277, 7.773, 5.77], [3.845, 8.242, 6.338], [9.301, 0.424, 6.737], [6.351, 10.074, 10.786], [4.896, 7.31, 9.049], [1.675, 0.043, 8.924], [8.517, 4.153, 8.427], [9.757, 8.275, 7.47], [2.667, 0.768, 7.887], [7.965, 10.133, 10.48], [7.133, 2.353, 11.176], [3.029, 1.821, 12.383], [6.628, 7.547, 6.624], [4.506, 5.848, 9.634], [2.479, 0.344, 11.98], [5.774, 2.113, 12.081], [4.669, 7.358, 13.41], [4.367, 3.67, 6.341], [5.18, 9.259, 11.501], [8.218, 1.151, 11.052], [10.279, 4.945, 11.37], [8.627, 4.971, 11.308], [4.736, 8.257, 10.324], [2.022, 5.938, 6.174], [6.277, 7.185, 8.191], [6.525, 2.662, 9.676], [3.202, 4.806, 6.207], [3.911, 0.792, 6.877], [8.727, 9.536, 7.388], [4.095, 1.956, 10.025], [3.847, 7.892, 7.942], [0.018, 0.188, 14.024], [3.892, 2.138, 5.919], [4.679, 3.568, 7.931], [0.535, 7.675, 8.277], [0.061, 2.708, 6.468], [8.185, 6.347, 12.044], [7.195, 4.681, 5.969], [7.486, 8.92, 6.557], [1.434, 8.998, 8.52], [0.747, 5.16, 5.457], [9.71, 9.246, 13.992], [3.81, 9.864, 6.096], [0.116, 6.982, 9.675], [7.924, 3.613, 11.845], [5.703, 8.469, 12.85], [2.034, 0.119, 10.463], [7.202, 4.192, 7.507], [10.064, 4.243, 6.118], [0.47, 7.375, 12.15], [3.808, 5.519, 11.054], [5.148, 2.332, 8.859], [7.341, 6.294, 5.908], [0.371, 0.977, 8.723], [4.26, 2.458, 11.558], [9.472, 1.39, 14.146], [2.702, 7.331, 5.584], [9.688, 4.899, 7.57], [8.979, 2.593, 8.543], [5.714, 4.137, 5.491], [2.24, 5.869, 10.92], [4.009, 4.021, 11.514], [8.245, 5.007, 9.744], [9.943, 1.676, 7.592], [5.34, 7.142, 18.832], [5.21, 1.019, 7.873], [1.149, 0.088, 12.853], [9.975, 0.845, 24.701], [6.203, 5.302, 17.299], [9.76, 4.38, 20.966], [1.226, 3.238, 22.685], [2.978, 4.655, 23.167], [1.226, 1.993, 24.273], [8.232, 7.237, 24.276], [5.636, 7.147, 16.768], [6.478, 4.656, 23.166], [8.151, 3.159, 20.654], [2.973, 9.843, 17.202], [8.249, 8.215, 20.58], [1.623, 5.404, 14.876], [2.948, 0.2, 19.131], [3.15, 7.875, 13.783], [8.237, 8.487, 22.694], [6.59, 9.58, 21.077], [1.227, 5.766, 22.886], [9.978, 9.902, 23.179], [1.229, 8.487, 22.693], [9.934, 5.556, 19.299], [8.197, 6.808, 19.015], [9.982, 8.534, 24.656], [2.977, 8.536, 24.649], [8.227, 1.99, 24.271], [2.975, 3.288, 24.642], [3.165, 7.125, 20.456], [5.063, 3.336, 17.282], [9.976, 3.286, 24.647], [4.726, 0.517, 22.882], [1.196, 9.375, 18.942], [3.549, 6.957, 16.955], [6.059, 9.139, 17.184], [4.83, 9.958, 19.328], [4.826, 8.296, 20.55], [2.844, 5.39, 19.258], [4.729, 5.77, 22.878], [9.939, 9.664, 20.828], [6.475, 3.287, 24.637], [1.226, 7.902, 15.833], [2.975, 9.904, 23.175], [6.596, 0.519, 19.575], [2.982, 6.093, 24.695], [6.51, 4.445, 21.008], [8.229, 0.514, 22.887], [3.281, 1.855, 20.087], [9.964, 7.09, 20.777], [3.457, 1.982, 17.249], [2.977, 0.847, 24.698], [8.068, 4.342, 19.01], [1.225, 0.515, 22.888], [4.724, 3.243, 22.683], [6.477, 9.904, 23.175], [6.404, 1.842, 21.065], [6.479, 6.093, 24.694], [9.605, 6.448, 14.302], [8.233, 3.238, 22.685], [8.23, 5.766, 22.883], [9.883, 0.145, 18.978], [4.716, 3.037, 20.626], [4.726, 1.993, 24.267], [4.73, 7.24, 24.273], [9.978, 6.092, 24.699], [9.979, 4.653, 23.171], [3.15, 4.467, 20.996], [1.229, 7.238, 24.277], [9.946, 5.578, 17.137], [6.48, 8.535, 24.647], [2.871, 9.609, 20.941], [4.728, 8.492, 22.691], [6.475, 0.847, 24.695], [1.287, 8.102, 20.556], [9.316, 7.743, 12.866], [1.255, 9.518, 16.744], [6.374, 2.608, 15.908], [2.685, 6.819, 15.322], [7.815, 9.254, 16.618], [0.98, 0.23, 15.371], [9.798, 9.501, 17.224], [7.537, 0.028, 15.322], [8.622, 1.438, 19.819], [5.764, 2.127, 18.664], [4.862, 4.476, 19.152], [1.163, 4.093, 18.908], [8.787, 1.488, 17.189], [1.054, 1.229, 18.293], [7.577, 7.589, 15.936], [8.135, 1.947, 15.592], [4.955, 6.655, 14.848], [6.53, 7.025, 20.891], [3.861, 9.986, 12.079], [8.793, 3.79, 15.174], [0.766, 3.307, 16.055], [1.194, 6.608, 19.086], [4.538, 6.281, 12.253], [6.595, 5.662, 19.374], [8.008, 9.584, 18.892], [3.16, 4.415, 17.354], [1.796, 2.944, 17.496], [10.161, 5.001, 15.464]]}, "structure_after_r2SCAN": {"cell_angstrom": [10.5, 10.5, 30.0], "elements": "O O O Si O O Si O O Si Si Si O O Si Si O Si O Si O Si Si Si O O Si O Si O O O Si Si O O Si O O Si O O Si O O O O O O O O O O Si O Si Si O O Si O O O O O O O O Si O O O O O O O Hf Hf Hf Hf Hf Hf O Hf O Hf O O O O Hf O Hf O O O Hf O O Hf O O O O O O Hf Hf O O O O Hf Hf O O O O O O O O O O Hf O O O O O Hf Hf Hf Hf O Hf O Hf O O O O O Hf Nb Nb O Nb Nb O O O O O O O O O O Nb O O O O O O O Nb O O Nb Nb", "tags": "1001000010000011101111011111001000101000010000101111001100011000011101012112222121111112122211222211221111112121212121112122212122112222121212211111111111111111111111111111", "positions_angstrom": [[8.703, 9.064, 11.401], [1.394, 6.51, 7.556], [8.62, 4.161, 5.299], [0.692, 6.274, 10.994], [8.257, 10.079, 8.838], [5.277, 7.773, 5.77], [3.845, 8.242, 6.338], [9.301, 0.424, 6.737], [6.353, 10.126, 10.765], [4.896, 7.31, 9.049], [1.675, 0.043, 8.924], [8.517, 4.153, 8.427], [9.757, 8.275, 7.47], [2.667, 0.768, 7.887], [7.966, 10.174, 10.472], [7.143, 2.394, 11.166], [3.061, 1.845, 12.386], [6.628, 7.547, 6.624], [4.512, 5.868, 9.674], [2.5, 0.379, 11.97], [5.792, 2.156, 12.081], [4.691, 7.44, 13.433], [4.367, 3.67, 6.341], [5.195, 9.294, 11.476], [8.226, 1.191, 11.04], [10.298, 4.968, 11.368], [8.651, 5.008, 11.305], [4.758, 8.284, 10.307], [2.022, 5.938, 6.174], [6.277, 7.185, 8.191], [6.528, 2.679, 9.666], [3.202, 4.806, 6.207], [3.911, 0.792, 6.877], [8.727, 9.536, 7.388], [4.102, 1.987, 10.035], [3.847, 7.892, 7.942], [0.071, 0.284, 14.037], [3.892, 2.138, 5.919], [4.679, 3.568, 7.931], [0.535, 7.675, 8.277], [0.061, 2.708, 6.468], [8.243, 6.389, 12.045], [7.195, 4.681, 5.969], [7.486, 8.92, 6.557], [1.434, 8.998, 8.52], [0.747, 5.16, 5.457], [9.757, 9.351, 13.986], [3.81, 9.864, 6.096], [0.118, 6.989, 9.674], [7.927, 3.657, 11.838], [5.736, 8.515, 12.825], [2.045, 0.137, 10.458], [7.202, 4.192, 7.507], [10.064, 4.243, 6.118], [0.454, 7.428, 12.147], [3.805, 5.563, 11.097], [5.148, 2.332, 8.859], [7.341, 6.294, 5.908], [0.371, 0.977, 8.723], [4.278, 2.5, 11.564], [9.553, 1.513, 14.176], [2.702, 7.331, 5.584], [9.688, 4.899, 7.57], [8.979, 2.593, 8.543], [5.714, 4.137, 5.491], [2.243, 5.924, 10.956], [4.016, 4.061, 11.542], [8.26, 5.021, 9.739], [9.943, 1.676, 7.592], [5.462, 7.39, 18.873], [5.21, 1.019, 7.873], [1.172, 0.153, 12.844], [10.066, 1.018, 24.751], [6.286, 5.512, 17.362], [9.849, 4.551, 21.002], [1.317, 3.411, 22.735], [3.069, 4.828, 23.216], [1.316, 2.165, 24.322], [8.322, 7.41, 24.326], [5.72, 7.349, 16.813], [6.568, 4.829, 23.215], [8.23, 3.35, 20.703], [3.044, 10.042, 17.267], [8.341, 8.405, 20.631], [1.68, 5.556, 14.939], [3.027, 0.396, 19.187], [3.186, 7.978, 13.824], [8.328, 8.659, 22.743], [6.689, 9.772, 21.118], [1.318, 5.938, 22.935], [10.069, 10.074, 23.229], [1.32, 8.66, 22.742], [10.02, 5.748, 19.358], [8.289, 7.011, 19.068], [10.072, 8.706, 24.705], [3.068, 8.708, 24.699], [8.318, 2.163, 24.321], [3.066, 3.461, 24.691], [3.263, 7.327, 20.473], [5.161, 3.534, 17.331], [10.067, 3.459, 24.696], [4.817, 0.69, 22.932], [1.278, 9.566, 18.997], [3.644, 7.156, 17.022], [6.12, 9.352, 17.193], [4.919, 10.19, 19.382], [4.914, 8.505, 20.588], [2.927, 5.585, 19.305], [4.82, 5.942, 22.928], [10.016, 9.847, 20.873], [6.565, 3.46, 24.686], [1.327, 8.058, 15.905], [3.066, 10.076, 23.225], [6.686, 0.732, 19.643], [3.073, 6.266, 24.744], [6.592, 4.641, 21.056], [8.32, 0.686, 22.936], [3.357, 2.076, 20.096], [10.051, 7.276, 20.831], [3.565, 2.189, 17.3], [3.067, 1.02, 24.747], [8.147, 4.537, 19.06], [1.316, 0.688, 22.938], [4.815, 3.416, 22.732], [6.567, 10.077, 23.224], [6.484, 2.033, 21.136], [6.569, 6.266, 24.743], [9.628, 6.578, 14.341], [8.324, 3.411, 22.734], [8.32, 5.939, 22.932], [9.965, 0.341, 19.015], [4.797, 3.242, 20.674], [4.816, 2.166, 24.316], [4.821, 7.412, 24.322], [10.068, 6.264, 24.748], [10.069, 4.826, 23.22], [3.242, 4.664, 21.041], [1.32, 7.411, 24.327], [10.029, 5.753, 17.192], [6.57, 8.708, 24.696], [2.971, 9.792, 20.99], [4.819, 8.664, 22.74], [6.565, 1.019, 24.745], [1.372, 8.293, 20.606], [9.317, 7.826, 12.89], [1.335, 9.689, 16.794], [6.485, 2.792, 15.976], [2.769, 6.95, 15.395], [7.894, 9.452, 16.682], [1.056, 0.337, 15.363], [9.897, 9.676, 17.274], [7.613, 0.207, 15.36], [8.712, 1.632, 19.87], [5.869, 2.371, 18.747], [4.944, 4.698, 19.209], [1.254, 4.291, 18.954], [8.886, 1.636, 17.229], [1.139, 1.417, 18.334], [7.676, 7.777, 16.015], [8.231, 2.099, 15.632], [5.022, 6.799, 14.891], [6.612, 7.209, 20.946], [3.873, 10.004, 12.057], [8.9, 3.928, 15.215], [0.856, 3.468, 16.12], [1.276, 6.808, 19.144], [4.511, 6.329, 12.311], [6.678, 5.862, 19.427], [8.083, 9.783, 18.921], [3.25, 4.619, 17.396], [1.893, 3.13, 17.554], [10.237, 5.164, 15.521]]}, "run_times": ["melt and quench of 2 cells with the learned potential PET-MAD, 64 runs (172 atoms): 2,460 to 5,323 s each on 4 vCPUs (AMD EPYC, Intel Xeon).", "r²SCAN relaxation, 128 runs (172 atoms): 103 to 619 s each on 16 vCPUs (AMD EPYC, Intel Xeon).", "HSE06 single point, 4 runs (172 atoms): 422 to 573 s each on 16 vCPUs (AMD EPYC)."]}